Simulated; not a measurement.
{"formula": "Ni2Pt", "space_group": "Immm", "property": "plasma frequency and Fermi velocity", "method": {"name": "r²SCAN", "program": "The DFT code and BoltzTraP2 26.3.1", "known_error": "In our tests on 28 metals, its plasma frequencies missed the measured ones by 13% in the median and were mostly too high, most of all in the magnets Fe and FeSn, at 1.7 and 2.6 times the measured."}, "notes": ["BoltzTraP2 interpolated the bands from 903 irreducible k-points. The sums over the Fermi surface are at 300 K, without spin–orbit coupling. The plasma frequency is Drude's, unscreened. All electrons are taken to have one mean free path λ, which isn't calculated. Correlations that make electrons heavier are left out.", "These are the figures of the magnetic order that is given, and can change much with that order.", "The remaining notes are on the crystal's structure and ground state.", "r²SCAN can give a metal moments that are too large, or that the real one lacks, and can choose the wrong order."], "values": {"plasma_frequency_eV": 6.54, "rms_fermi_velocity_1e5_m_per_s": 4.26, "resistivity_times_mean_free_path_1e-16_ohm_m2": 6.13, "lowest_plasma_frequency_eV": 6.34, "highest_plasma_frequency_eV": 6.88, "resistivity_times_mean_free_path_along_best_axis_1e-16_ohm_m2": 5.63, "resistivity_times_mean_free_path_along_worst_axis_1e-16_ohm_m2": 6.6, "spin_polarisation_of_current_percent": 21}, "structure": {"cell": {"a": 2.66, "b": 3.577, "c": 7.769}, "sites": [["Ni", "4i", 0, 0, 0.3293], ["Pt", "2a", 0, 0, 0]], "relaxed_in": "r²SCAN", "starting_structure": "a calculated one from the Alexandria database"}, "ground_state": {"method": "r²SCAN", "program": "dft", "energy_above_hull_meV_per_atom": 15, "magnetic_order": "ferromagnetic"}, "notes_on_the_results": {"notes": ["The plasma frequency is 6.88 eV along a, 6.38 along c and 6.34 along b, with a root mean square of 6.54.", "The resistivity times λ is 5.63 × 10⁻¹⁶ Ω m² along a, 6.22 along b and 6.60 along c, with a harmonic mean of 6.13.", "The mean plasma frequency is 5.08 eV for the majority spin and 4.12 eV for the minority spin, which add in squares. In these sums the two spins have 0.14 and 0.97 states per eV and atom, with root-mean-square velocities of 9.16 and 2.88 × 10⁵ m/s. With one relaxation time, the current's spin polarisation is 21%, in favour of the majority spin.", "The remaining notes are on the crystal's structure and ground state.", "Another structure of this formula, one from Alexandria in space group Cmcm, lies 8 meV per atom below the crystal."]}, "run_times": {"this_property": ["r²SCAN single point with band energies, 3 runs (3 atoms, 6,000 k-points, spin-polarised): from 13 s (bands at 320 k-points) to 16 s (bands at 903 k-points) on 16 vCPUs, summing to 43 s.", "BoltzTraP2, band interpolation and Boltzmann transport, 2 runs (3 atoms, 12 bands): 22 s (322 irreducible k-points) and 23 s (903 irreducible k-points) on 4 vCPUs (AMD EPYC).", "Together these used 14 vCPU-minutes."]}}